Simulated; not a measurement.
{"series": "The residual resistivity of Cu (fcc) with Ga on sites of Cu", "what_changes": "their number", "about": "These values are gathered from the members' own records, and the series may have further members that aren't given here. A pair of members is compared in the methods that have both. The methods disagree on it if two put it in opposite orders, each by more than any stated margin, and it's otherwise too close to tell if one is within that margin. Signs are counted likewise. A percentage is null where the mean size is within the margin. Agreement between methods doesn't show that they're right.", "quantities": [{"quantity": "the residual resistivity, in µΩ·cm", "methods_and_checks": ["The Kubo–Greenwood formula on plane-wave DFT in VASP, with our own extrapolation from an added scattering rate η to none, in three random supercells of about 200 sites, with their atoms at rest after relaxations by a learned potential and then PBEsol. The cells' scatter leaves a value unsure by several per cent or more, in all the methods alike, so close members' order is unsure. We didn't calculate whether a crystal would hold so much disorder. We compared about 680 of our results with about 3 defects for each 100 sites, in PBEsol, with the dilute limit by another method and program, which they needn't match exactly. In hosts with ample carriers, about 530 defects with no spin gave a median of 0.99 times that limit, with four fifths between 0.78 and 1.22 times, and all between 0.3 and 2.5. Another 70 weak scatterers, whose limit is under 5 µΩ·cm, gave 0.8 to 2.3 times, and 34 that were run with spin 0.2 to 1.9. In semimetals and other hosts with few carriers, 46 gave 0.1 to 3.3 times. That leaves out the cases that we call unresolved and ten whose guests lay in another place, and no larger amount was compared. The functionals share these errors, so their spread is no bound on them. This method narrowly passed its lab check on crystals. r²SCAN (or PBEsol, for three with moments) was off by a factor of 1.32 on average, where our limit for passing is 1.35, against the measured residual resistivities of 21 crystals with 2 to 26% of vacancies or solutes. It gave 0.6 to 1.3 times the measured value, but 3.5 times for one nitride whose perfect crystal is unstable. It put in the right order all ten pairs that differ only in amount, and whose measured values differ by over 20%. None had interstitials or exchanged atoms, and none was of NiAl, TiN, Ru, Mo, Rh or Ir."], "members": [{"member": "2.9 for each 100 of all its sites", "r²SCAN": 3.0, "PBEsol": 2.9, "LDA": 2.9}, {"member": "12.0 for each 100 of all its sites", "r²SCAN": 9.2, "PBEsol": 8.8, "LDA": 8.8}], "agreement": {"margin": 2.0, "all methods": {"on_each_member's_sign": {"agree": 2, "disagree": 0}, "on_each_pair's_order": {"agree": 1, "disagree": 0}}, "PBEsol against r²SCAN": {"on_each_member's_sign": {"agree": 2, "disagree": 0}, "on_each_pair's_order": {"agree": 1, "disagree": 0}, "mean_difference": -0.25, "mean_absolute_difference_as_percent_of_the_mean_size": 4.1, "mean_absolute_difference_in_changes_between_members_as_percent_of_their_mean_size": 4.8}, "LDA against r²SCAN": {"on_each_member's_sign": {"agree": 2, "disagree": 0}, "on_each_pair's_order": {"agree": 1, "disagree": 0}, "mean_difference": -0.25, "mean_absolute_difference_as_percent_of_the_mean_size": 4.1, "mean_absolute_difference_in_changes_between_members_as_percent_of_their_mean_size": 4.8}}}]}